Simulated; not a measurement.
{"formula": "TiSiO4", "space_group": "F-43m", "property": "band gap", "method": {"name": "HSE06, without phonons or spin–orbit coupling, but for the values that name the coupling", "program": "dft"}, "values": {"band_gap_eV": 5.86, "gap_type": "indirect", "valence_top_at": "L", "conduction_bottom_at": "X", "least_direct_gap_eV": 6.1, "least_direct_gap_at": "Γ", "band_gap_with_spin_orbit_eV": 5.86}, "structure": {"cell": {"a": 7.89}, "sites": [["Ti", "4a", 0, 0, 0], ["Si", "4c", 0.25, 0.25, 0.25], ["O", "16e", 0.1316, 0.1316, 0.1316]], "relaxed_in": "r²SCAN", "starting_structure": "a calculated one from the Alexandria database"}, "ground_state": {"method": "r²SCAN", "program": "dft", "energy_above_hull_meV_per_atom": 85, "band_gap_eV": 4.58, "magnetic_order": "none"}, "notes_on_the_results": {"notes": ["Spin–orbit coupling doesn't change the gap in r²SCAN on this structure, and so is taken not to change HSE06's."], "on_the_method": {"known_error": "In our tests on 35 oxides of early transition metals to which it gave over 4 eV, HSE06's gap was always wider than the measured one, mostly an edge of absorption, by 1.0 eV on average."}}, "run_times": {"this_property": ["HSE06 single point (6 atoms, 4×4×4 k-mesh): 5 s on 16 vCPUs (AMD EPYC).", "r²SCAN+SOC single point with band energies (6 atoms, 4×4×4 k-mesh, with a search for the band edges over many further k-points): 6 s on 16 vCPUs (AMD EPYC).", "Together these used 2.9 vCPU-minutes.", "Of these, the runs added for a study of the band edges with spin–orbit coupling (methods run: r²SCAN+SOC) used 96 vCPU-seconds.", "A calculation may also rest on runs that weren't added for it."]}}